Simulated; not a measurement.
{"formula": "Zr7Co2Se2", "space_group": "Imm2", "property": "relaxed structure and formation energy", "method": {"name": "r²SCAN", "program": "dft", "known_error": "On magnetic metals in our tests, it missed measured formation enthalpies by 0.08 eV per atom and volumes by 2% on average. Its competing phases and elements may have used any of our builds. Put on one zero, their energies agreed within 0.13 meV per atom in nine of ten, but about one magnetic run in fifty ended in another state."}, "notes": ["A learned potential took the relaxation's first steps, and DFT finished it. No distortion of lower symmetry was looked for, except any that an order of spins or orbitals brings, so the crystal may be unstable against one.", "The hull is built from a list of measured and predicted phases of these elements, in the same method. Most of those were relaxed by a learned potential and then loosely by DFT, which in a few left the potential's cell as it was.", "In our tests the cohesive energies of 22 transition metals missed by 0.4 eV per atom on average, and a compound carries its elements' errors in proportion.", "The states at the Fermi level are averaged over about 0.1 eV.", "A label such as Zr1 counts that element's sites, in the structure's order.", "Our list of phases has no other structure of this formula, so none was compared."], "caution": "Some of these results are doubtful; see the notes after them.", "structure": {"cell": {"a": 3.509, "b": 14.027, "c": 8.75}, "sites": [["Zr", "2a", 0, 0, 0], ["Zr", "4d", 0, 0.1282, 0.4199], ["Zr", "4d", 0, 0.3175, 0.6251], ["Zr", "4d", 0, 0.3543, 0.2621], ["Co", "4d", 0, 0.2406, 0.9346], ["Se", "2a", 0, 0, 0.67], ["Se", "2b", 0, 0.5, 0.7588]], "relaxed_in": "r²SCAN", "before_relaxation": {"source": "a guess, made by putting other elements into another crystal's structure, and relaxing or resizing it with learned potentials", "space_group": "Imm2", "cell": {"a": 3.52, "b": 14.028, "c": 8.701}, "sites": [["Zr", "2a", 0, 0, 0], ["Zr", "4d", 0, 0.1273, 0.4186], ["Zr", "4d", 0, 0.3179, 0.6231], ["Zr", "4d", 0, 0.3561, 0.2582], ["Co", "4d", 0, 0.2386, 0.9305], ["Se", "2a", 0, 0, 0.6669], ["Se", "2b", 0, 0.5, 0.7584]]}}, "values": {"formation_energy_eV_per_atom": -0.687, "energy_above_hull_meV_per_atom": 9, "cohesive_energy_eV_per_atom": 5.63, "band_gap_eV": 0.0, "states_at_fermi_level_per_eV_per_atom": 0.9, "unenhanced_sommerfeld_coefficient_mJ_per_K2_per_mol_of_atoms": 2.13, "density_g_per_cm3": 7.05, "volume_Å3_per_atom": 19.57, "magnetic_order": "antiferromagnetic", "kind_of_order_is_decided_in_this_method": false, "net_moment_μB_per_formula_unit": 0.0, "dimensions_of_bonding": 3, "is_polar": true, "nearest_neighbours_Å": {"Zr–Co": 2.55, "Zr–Se": 2.81}, "neighbours": {"Zr1": "3 Se (2 at 2.86 and 1 at 2.89 Å), 10 Zr (4 at 3.29, 4 at 3.40 and 2 at 3.51 Å) and 2 Co at 3.42 Å", "Zr2": "2 Co at 2.55 Å (87° apart), 3 Se (1 at 2.83 and 2 at 2.88 Å) and 9 Zr at 3.21 to 3.60 Å", "Zr3": "3 Co (2 at 2.55 and 1 at 2.91 Å), 1 Se at 2.82 Å and 10 Zr at 3.21 to 3.51 Å", "Zr4": "3 Co (2 at 2.67 and 1 at 3.28 Å), 2 Se at 2.81 Å and 10 Zr at 3.21 to 3.51 Å", "Co": "9 Zr (7 at 2.55 to 2.91 and 2 at 3.28 to 3.42 Å)", "Se1": "7 Zr (4 at 2.81, 2 at 2.83 and 1 at 2.89 Å)", "Se2": "8 Zr (2 at 2.82, 2 at 2.86 and 4 at 2.88 Å)"}, "shortest_distances_of_other_pairs_Å": {"Co–Co": 3.51}, "lowest_mixture_of_other_formulas": [{"formula": "Zr6CoSe2", "space_group": "Pnnm", "share_of_atoms": 0.818, "formation_energy_eV_per_atom": -0.78, "structure_is_by_analogy": true}, {"formula": "ZrCo", "space_group": "Pm-3m", "share_of_atoms": 0.182, "formation_energy_eV_per_atom": -0.318, "structure_is_from": "the Materials Project"}], "energy_above_that_mixture_meV_per_atom": 9}, "notes_on_the_results": {"notes": ["Through its 1 to 3 Se, each Zr shares a face with 0 to 1 Zr, edges with 0 to 2 Zr, and corners with 7 to 16 Zr (Zr–Se–Zr 69 to 147°). That count leaves out Co.", "The formation energy is relative to ω-Zr (lower in r²SCAN than its usual form), ferromagnetic fcc Co (lower in r²SCAN than its usual form) and trigonal Se.", "The relaxed crystal is itself among the listed phases, one built by analogy with a form of Er₇Co₂Se₂.", "The magnetic order is undecided, since the lowest states are too close to rank with confidence. DFT often gives a metal weak moments that the real one lacks, so this one's may not be real."]}, "run_times": {"relaxation_and_ground_state": ["The learned potential PET-OMat, first guess at the structure, which DFT may not use (11 atoms): 12 s on 4 vCPUs (AMD EPYC).", "r²SCAN single point, 3 runs (11 atoms): from 19 s (216 k-points, light settings) to 28 s (40 k-points, spin-polarised) on 4 vCPUs (AMD EPYC), summing to 73 s.", "r²SCAN single point, 28 runs: from 19 s (11 atoms, 640 k-points) to 4.5 min (44 atoms, 72 k-points, spin-polarised, light settings) on 16 vCPUs, summing to 35 min.", "r²SCAN relaxation, 2 runs (11 atoms, 216 k-points, spin-polarised): 26 s (2 steps) and 2.0 min (8 steps) on 16 vCPUs (AMD EPYC).", "r²SCAN single point with band energies (22 atoms, 320 k-points, bands at 150 k-points, spin-polarised): 4.9 min on 16 vCPUs (AMD EPYC).", "Together these used 11 vCPU-hours."]}}